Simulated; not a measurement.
{"formula": "Rb2Bi2(SeO3)3F2", "space_group": "Cm", "property": "doping limits", "method": {"name": "r²SCAN supercells of the charged native defects, at one k-point, corrected for their size, and set against HSE06's band edges", "program": "VASP 6.6.1, with our DFT code for the band edges and the permittivity, and pydefect 0.10.1 for the correction", "known_error": "Where two crystals' limits differed by 0.75 eV or more, the one with the lower value had reached the higher measured carrier density in 26 of 26 p-type pairs, mostly against three oxides, and 36 of 47 n-type ones, and in wide gaps the limits can be too hopeful by 0.7 eV or more."}, "notes": ["A limit is the Fermi level at which the first of these native defects costs nothing, and says nothing of whether a dopant dissolves or is shallow. The growth may be as rich in F as the element is at 0 K, and isn't limited by the hot gas.", "The remaining notes are on the crystal's structure and ground state.", "With spin–orbit coupling a gap in r²SCAN is usually too narrow, so it needn't be nearer the real one than the gap without."], "values": {"host_band_gap_eV": 4.53, "p_type_limit_above_valence_band_eV": 1.16, "n_type_limit_below_conduction_band_eV": null, "growth_for_these_limits": "the best for each doping"}, "structure": {"cell": {"a": 13.189, "b": 5.971, "c": 7.719, "beta": 92.91}, "sites": [["Rb", "2a", 0, 0, 0], ["Rb", "2a", 0.4246, 0, 0.3419], ["Bi", "2a", 0.1151, 0, 0.5226], ["Bi", "2a", 0.7115, 0, 0.1821], ["Se", "2a", 0.3088, 0, 0.8973], ["Se", "2a", 0.6117, 0, 0.7498], ["Se", "2a", 0.8432, 0, 0.5623], ["O", "2a", 0.1878, 0, 0.8135], ["O", "2a", 0.5843, 0, 0.9635], ["O", "2a", 0.9415, 0, 0.4246], ["O", "4b", 0.0378, 0.2849, 0.6683], ["O", "4b", 0.2723, 0.2842, 0.4775], ["O", "4b", 0.3092, 0.2237, 0.0357], ["F", "4b", 0.0973, 0.2522, 0.2669]], "relaxed_in": "r²SCAN", "starting_structure": "a measured one from the Crystallography Open Database"}, "ground_state": {"method": "r²SCAN", "program": "our DFT code", "energy_above_hull_meV_per_atom": 0, "magnetic_order": "none"}, "notes_on_the_results": {"notes": ["The limits are from vacancies of Rb, Bi, Se, O and F; the vacancy of a whole SeO₃ ion; interstitial Rb, Bi, Se, O and F; the antisites F on O, F on Rb, F on Bi, F on Se, O on Rb, O on Bi, O on Se, Rb on F, Rb on O, Bi on F, Bi on O, Bi on Rb, Bi on Se, Se on F, Se on O, Se on Bi, O on F, Rb on Bi and Rb on Se. Of the sites of O, only three were calculated. Net charges are in brackets, with any spin. With its electrons paired, each is taken at its usual charges, or, if it has none, at growing charges of both signs, up to one that is too great for it, and beyond 4 only as far as its ions' full charges lead. Unpaired electrons are tried where one of those states has a level for them. A listed state needn't be the defect's stable one anywhere in the gap, and at a high charge may include carriers that the host traps beside it. No molecular ion was calculated as an interstitial. The supercell has 54 atoms, and its images lie 9.8 Å apart. There, at one mean-value k-point, away from Γ, VASP relaxed 360 defect structures with PBEsol, and then, with r²SCAN, each defect's best at each charge that it held. A relaxation stops, often at its first step in the second functional, once it is predicted to gain under 4 meV more in the first or 8 meV in the second, and that gain is counted. One that runs out of steps may have up to 50 meV left. The size correction (after Kumagai and Oba) uses a static permittivity of 11 to 39 by axis.", "Aligned by the mean electrostatic potential, HSE06's valence-band top lies 0.51 eV below r²SCAN's, and its conduction-band bottom 0.27 eV above r²SCAN's, whose gap is 3.75 eV with the supercell's settings. These values leave out spin–orbit coupling, which narrows the ground state's gap by 0.69 eV. The chemical potentials are bounded by the crystal's competing phases, calculated in our DFT code with r²SCAN at 0 K, and by O₂ at 1000 K and 1 bar, with free energies from CODATA and the NIST-JANAF tables. Any lower form of its own formula is ignored.", "p-type limit: 1.16 eV, counted from the valence-band top into the gap. With the Fermi level there, F on O (+) and Bi on Rb (2+) cost nothing. This is in the growth that favours p-type doping most, with chemical potentials, counted from the elements at 0 K, of −3.16 eV for Rb, −2.47 eV for Bi, −0.10 eV for Se, −1.10 eV for O and −2.81 eV for F, in equilibrium with O₂ gas at 1000 K and 1 bar, solid Rb₂Se₂O₅ from Alexandria and solid Rb₂SeO₄ from the Materials Project. The limit depends on how stable solid Rb₂Se₂O₅ really is, for which only a predicted structure was used.", "In that growth, with the Fermi level at the valence-band top, the formation energies, in the order in which the donors would pin it, are −1.16 eV for F on O (+), −2.31 eV for Bi on Rb (2+), −2.17 eV for the SeO₃ vacancy (2+), −2.14 eV for the O vacancy (2+), −0.83 eV for the F vacancy (+), −0.71 eV for the O vacancy (+, spin 1/2), −2.35 eV for Se on O (4+), −1.50 eV for Rb on O (3+), −1.38 eV for Se on F (3+), −0.96 eV for interstitial Bi (3+), −0.90 eV for Se on Bi (3+), −0.98 eV for Bi on F (4+), −0.61 eV for Bi on O (4+, spin 1/2), −0.40 eV for interstitial Se (4+), −0.14 eV for Se on O (2+), −0.02 eV for Se on Bi (+), 0.00 eV for Se on O (3+, spin 1/2), 0.10 eV for Se on F (2+, spin 1/2), 0.12 eV for Rb on F (2+), 0.28 eV for Rb on O (2+, spin 1/2), 0.44 eV for Bi on F (3+, spin 1/2), 0.61 eV for Bi on O (3+), 0.61 eV for interstitial Rb (2+, spin 1/2), 1.22 eV for Bi on F (2+), 1.51 eV for interstitial Bi (2+, spin 1/2), 0.78 eV for the SeO₃ vacancy (+, spin 1/2), 1.74 eV for Bi on O (2+, spin 1/2), 0.88 eV for Bi on Rb (+, spin 1/2), 1.07 eV for interstitial Rb (+), 1.28 eV for Se on F (+), 1.31 eV for Se on O (+, spin 1/2), 3.29 eV for O on Rb (2+, spin 1/2), 5.65 eV for O on Rb (3+), 5.76 eV for O on Bi (3+, spin 1), 3.93 eV for F on Bi (2+), 2.10 eV for Rb on O (+), 4.83 eV for F on Rb (2+), 5.20 eV for O on Se (2+), 2.69 eV for O on Rb (+, spin 1), 3.20 eV for Rb on F (+, spin 1/2), 6.98 eV for F on Se (2+, spin 1/2), 3.98 eV for Bi on F (+, spin 1/2), 4.03 eV for Bi on Se (+), 4.48 eV for Bi on O (+), 4.49 eV for O on Bi (+, spin 1), 5.76 eV for F on Bi (+, spin 1/2), 5.86 eV for O on Se (+, spin 1/2) and 7.73 eV for F on Se (+). Where a defect costs more at a greater charge, by these energies it never takes that charge with the Fermi level in the gap. For interstitial F (+), interstitial Bi (5+), interstitial Se (6+), a lower form of interstitial Se (4+), interstitial Se (3+), a lower form of F on Rb (2+), F on Bi (4+), F on Se (3+), a lower form of O on Rb (3+), a lower form of O on Bi (3+, spin 1), a lower form of O on Se (2+), a lower form of Bi on O (3+), Bi on O (5+), Se on O (6+) and Se on O (5+) there is only a rough estimate from PBEsol, by which each would pin the Fermi level later. F on O (+) has 1 Se at 1.89 Å, where O had 1 Se at 1.72 Å and 1 Bi at 2.37 Å (of which 1 Bi is now 2.73 Å away).", "n-type limit: not settled, since the whole cell rearranged around one form of F on Rb (4−), one form of F on Bi (4−), F on Se (5−), one form of O on Rb (3−) and one form of O on Bi (5−), which might pin first. The structures that did settle put it at 1.97 eV or more, counted from the conduction-band bottom into the gap. With the Fermi level at that value, interstitial F (−), O on F (−) and Rb on Bi (2−) cost nothing. This is with chemical potentials, counted from the elements at 0 K, of −3.13 eV for Rb, −1.63 eV for Bi, 0.00 eV for Se, −1.29 eV for O and −2.99 eV for F, in equilibrium with elemental Se and solid RbBi₂(SeO₃)F₅.", "In that growth, with the Fermi level at the conduction-band bottom, the formation energies, in the order in which the acceptors would pin it, are −1.97 eV for interstitial F (−), −1.97 eV for O on F (−), −3.95 eV for Rb on Bi (2−), −3.83 eV for F on Rb (2−), −1.84 eV for the Rb vacancy (−), −5.24 eV for the Bi vacancy (3−), −3.35 eV for interstitial O (2−), −6.69 eV for the Se vacancy (4−), −4.67 eV for O on Rb (3−), −7.36 eV for O on Bi (5−), −3.97 eV for interstitial O (3−, spin 1/2), −3.88 eV for Rb on Se (3−), −4.92 eV for O on Bi (4−, spin 1/2), −4.69 eV for F on Bi (4−), −1.15 eV for Bi on Se (−), −3.38 eV for the Se vacancy (3−, spin 1/2), −4.50 eV for F on Rb (4−), −4.14 eV for O on Se (4−), −1.84 eV for O on Rb (2−, spin 1/2), −1.72 eV for Se on O (2−), −1.66 eV for Bi on Se (2−, spin 1/2), −2.40 eV for Se on O (3−, spin 1/2), −2.32 eV for Se on F (3−), −2.29 eV for O on Se (3−, spin 1/2), −2.25 eV for F on Bi (3−, spin 1/2), −2.01 eV for O on Bi (3−), −1.26 eV for the Bi vacancy (2−, spin 1/2), −0.62 eV for O on Rb (−), −1.54 eV for F on Se (3−), −0.37 eV for Rb on Se (2−, spin 1/2), −0.34 eV for Se on F (2−, spin 1/2), −0.29 eV for the F vacancy (2−, spin 1/2), 0.11 eV for F on Bi (2−), 0.12 eV for Se on F (−), 0.29 eV for O on Bi (2−, spin 1/2), 0.22 eV for the F vacancy (−), 0.77 eV for O on Se (2−), 0.61 eV for Se on O (−, spin 1/2), 2.51 eV for Bi on O (4−, spin 1/2), 2.60 eV for Bi on O (3−), 2.43 eV for F on Se (2−, spin 1/2), 3.85 eV for Bi on O (2−, spin 1/2), 3.08 eV for O on Se (−, spin 1/2), 3.23 eV for F on Bi (−, spin 1/2), 3.44 eV for Rb on O (−), 3.47 eV for O on Bi (−), 3.98 eV for Bi on O (−) and 5.61 eV for F on Se (−). For F on Rb (3−), a lower form of F on Bi (2−), F on Se (4−), O on Se (6−), Rb on F (2−), Rb on F (4−), a lower form of Rb on O (−), Rb on O (3−), Rb on O (2−), Bi on F (2−), Bi on F (4−), a lower form of Bi on O (3−), a lower form of Bi on O (2−, spin 1/2) and Se on O (4−) there is only a rough estimate from PBEsol, by which each would pin the Fermi level later. Interstitial F (−) has 1 Bi at 2.25 Å, 1 O at 2.66 Å, 1 Se at 2.68 Å and 1 Rb at 2.74 Å, and one O atom has moved 1.3 Å away from it.", "HSE06 often falls short in a gap this wide. DD-RSH-CAM, a hybrid whose exact exchange follows the crystal's screening in r²SCAN, puts the band edges 5.9 eV apart, by our DFT code and without spin–orbit coupling. In oxides that is often 0.5 eV or more too wide. With its edges in place of HSE06's, the same defects would give a p-type limit of 2.06 eV. In our tests on four oxides and nitrides, published n-type limits lay within about 0.2 eV of DD-RSH-CAM's, and three p-type ones between the two hybrids'.", "F on Rb (4+), F on Rb (+), F on Rb (3+), O on Rb (4+), O on Bi (2+), O on Se (4+), O on Se (3+), Rb on F (4+), Rb on F (3+), Bi on Rb (4+), Bi on Rb (3+), Se on F (5+) and Se on Bi (2+) are left out, since each doesn't hold that charge here, and takes electrons from the valence band or from distant atoms. Whether a defect holds a charge was tested only in PBEsol or r²SCAN, so a state that is left out might be held with the Fermi level between r²SCAN's band edge and HSE06's. A hole or an electron in a wide orbital that is made of a band's own states is taken to move with that band's edge from r²SCAN to HSE06. The formation energies above include that change, which is 1.02 eV for F on Rb (2+), 2.04 eV for O on Rb (3+), 0.51 eV for O on Rb (2+, spin 1/2), 0.51 eV for O on Bi (3+, spin 1), 1.02 eV for Bi on Se (+), 1.02 eV for Se on Bi (3+), 0.51 eV for the Bi vacancy (2−, spin 1/2) and 0.51 eV for F on Se (2−, spin 1/2).", "The remaining notes are on the crystal's structure and ground state.", "Without spin–orbit coupling, a wide gap in r²SCAN of an oxide of Bi is typically within about 10% of the measured edge of absorption."]}, "run_times": {"this_property": ["Our DFT code, r²SCAN single point (18 atoms, 36 k-points): 13 s on 4 vCPUs (AMD EPYC).", "Our DFT code, HSE06 single point with band energies (18 atoms, 30 k-points, bands at 3 k-points): 82 s on 16 vCPUs (AMD EPYC).", "Our DFT code, r²SCAN single point with band energies (18 atoms, 75 k-points, bands at 4 k-points): 53 s on 4 vCPUs (Intel Xeon).", "Our DFT code, r²SCAN DFPT Γ-point phonons, permittivity and Born charges with their ground state (18 atoms, 36 k-points, further k-points of its own for the field's response): 70 s on 16 vCPUs (AMD EPYC).", "pydefect, finite-size charge corrections, 460 runs: 1 to 5 s each on 4 vCPUs, summing to 20 min.", "Our DFT code, r²SCAN DFPT permittivity and Born charges with their ground state (18 atoms, 36 k-points, further k-points of its own for the field's response): 30 s on 16 vCPUs (AMD EPYC).", "Our DFT code, RPA@r²SCAN dielectric matrix at one q-point with its ground state (18 atoms, 3 k-points, 1,266 empty bands, 150 eV screening cutoff): 52 s on 16 vCPUs (Intel Xeon).", "Our DFT code, DD-RSH-CAM single point (18 atoms, 30 k-points): 76 s on 16 vCPUs (AMD EPYC).", "Our DFT code, DD-RSH-CAM's screened stand-in single point with band energies (18 atoms, 30 k-points, bands at 3 k-points): 1.7 min on 16 vCPUs (AMD EPYC).", "Its runs, timed or not, include those on the perfect crystal, and any on an element, but not those behind its hull of competing phases."]}}